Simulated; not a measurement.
{"formula": "Ca2ZrSe4", "space_group": "Pbam", "property": "refractive index and optical absorption", "method": {"name": "r²SCAN+rVV10 by independent particles, moved to HSE06's gap, without excitons, local fields, phonons or spin–orbit coupling", "program": "dft", "known_error": "In our tests on 54 crystals with direct gaps over 1.2 eV, it missed the refractive index measured below the gap by 3% on average, while Abbe numbers were about a quarter too high, and absorption near the edge was often only half the measured."}, "notes": ["The onsets share the error of HSE06's gap. In our tests on 150 semiconductors to which it gave 1 to 4 eV, HSE06 missed the measured gap by 0.3 eV on average, and was up to about 1 eV too narrow in ionic ones.", "The remaining notes are on the crystal's structure and ground state.", "The gap in r²SCAN+rVV10 is typically 20 to 30% too narrow, by our tests."], "caution": "Some of these results are doubtful; see the notes after them.", "values": {"refractive_index_at_long_wavelengths": 2.67, "electronic_permittivity": 7.15, "refractive_index_at_589_nm": 3.19, "refractive_index_at_589_nm_by_polarisation": {"along a": 2.96, "along b": 2.94, "along c": 3.64}, "birefringence_at_long_wavelengths": 0.135, "birefringence_at_589_nm": 0.695, "abbe_number": null, "onset_of_direct_absorption_at_1_per_μm_eV": 1.96, "onset_above_band_gap_eV": 0.4, "onset_of_direct_absorption_at_10_per_μm_eV": 2.8, "direct_absorption_at_589_nm_per_μm": 3.8, "efficiency_of_an_ideal_solar_cell_0.5_μm_thick_by_direct_absorption_percent": 20.0}, "structure": {"cell": {"a": 7.302, "b": 12.232, "c": 4.029}, "sites": [["Ca", "4g", 0.0992, 0.3171, 0], ["Zr", "2b", 0, 0, 0.5], ["Se", "4g", 0.2413, 0.046, 0], ["Se", "4h", 0.118, 0.794, 0.5]], "relaxed_in": "r²SCAN+rVV10", "starting_structure": "a calculated one from the Alexandria database"}, "ground_state": {"method": "r²SCAN+rVV10", "program": "dft", "energy_above_hull_meV_per_atom": 53, "magnetic_order": "none"}, "notes_on_the_results": {"notes": ["Every transition is moved up by 0.45 eV, which makes the least direct gap 1.56 eV, as in HSE06. That is also its band gap.", "The transition across r²SCAN+rVV10's least direct gap, at Γ, is weak: its Kane energy 2|p|²/m is 0.04 eV, as a mean over polarisations (0.00 along a, 0.11 along b and 0.00 along c). The first transition at that point whose mean Kane energy is 1 eV or more lies 1.00 eV higher.", "Direct absorption that is under 1 per μm, but can still matter in a thick piece, begins at the least direct gap of 1.56 eV.", "Some polarisation reaches 1 per μm at 1.88 eV, and at 2.55 eV all of them do, a spread of 0.67 eV. By axis, it is first reached at 1.88 eV along a, 2.55 eV along b and 1.96 eV along c.", "Up to 9 eV, the mean ε₂, smoothed by 0.1 eV, has peaks of 8.3 at 3.4 eV and 9.0 at 6.3 eV.", "Light of 589 nm lies above the direct gap, so the index there is the real part of a complex one, which we haven't tested and which can change fast with the wavelength. The mean index rises by 0.0745 from 656 to 486 nm, for an Abbe number of 29.5, which doesn't count, since the crystal absorbs at or near those wavelengths.", "Sunlight (AM1.5G) offers 26.9 mA/cm² above the band gap of 1.56 eV, of which a film 500 nm thick on a mirror, with no reflection at its front, absorbs 17.4. With only the radiative loss of a perfect absorber with that gap, a film's efficiency would be 20.0%.", "Spin–orbit coupling, which is left out, narrows the band gap by 0.07 eV, and may move the onsets by as much."]}, "run_times": {"this_property": ["HSE06 single point (14 atoms, 48 k-points): 31 s on 16 vCPUs (AMD EPYC).", "r²SCAN+rVV10 single point with independent-particle optics (14 atoms, 48 k-points, 24-point k-mesh for the optics, 192 bands, k·p interpolation between the k-points): 1.8 min on 4 vCPUs (AMD EPYC).", "r²SCAN+rVV10 single point with independent-particle optics (14 atoms, 48 k-points, 1 k-point for the optics, 52 empty bands): 36 s on 4 vCPUs (AMD EPYC).", "Together these used 18 vCPU-minutes."]}}